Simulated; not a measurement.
{"formula": "YbHgF4", "space_group": "P4/mmm", "property": "orbital make-up of the electronic states", "method": {"name": "r²SCAN, with Löwdin's projections of the states", "program": "our DFT code", "known_error": "In our tests on 61 crystals, our DFT code and VASP agreed within 0.05 eV on a centre and 1 point on a share nine times in ten, but another choice of orbitals often changes a share by 10 to 60% of itself, and typically moves a centre by 0.1 eV, or by 0.3 for an early metal's d and 0.7 for a metal's p."}, "notes": ["Our DFT code projects the states on free atoms' orbitals, made orthogonal by Löwdin's method, and our own script averages over energy, so counts and shares are approximate.", "A shell's centre is the mean energy of the middle 80% of its filled states, over all its element's atoms, and its marks are the means around their 10% and 90% points. Its count includes its share of the bonds, so a formally empty shell has one too.", "What a shell has below the lowest energy that is counted, as in the 2s bands of N, O and F, is left out, so its count can be short.", "Energies are from the Fermi level, and states are counted down to −12 eV, or −17 for Hg 5d. A shell may have gaps between its marks, so its centre is a mean and needn't be a level. Weight in a distant band can pull a mark far out, and the centre too.", "Densities of states are of both spins, and are converged to about 5%, except beside narrow peaks and in dips. Those at the Fermi level are averaged over about 0.1 eV, so beside a steep edge they take in its tail.", "The rest of the states lies in shells that aren't named, such as most elements' outer s, or in no orbital, as between the atoms. Most metals' empty p shells aren't projected on, so their neighbours' counts and shares take in part of that weight.", "The d shell of Yb is wide enough to take in part of the neighbours' states, so its weight in the filled states and at the Fermi level can be too high.", "These states are calculated without spin–orbit coupling, which would split Hg 5d and Yb 4f.", "The remaining notes are on the crystal's structure and ground state.", "r²SCAN binds trivalent Yb too weakly, by about 0.6 eV for each Yb atom beyond its usual error, and divalent YbCl₂ by 0.4, in our tests against measurement. It also puts Yb's filled 4f levels too high, which narrows the gap of a compound of divalent Yb or closes it.", "r²SCAN can give a metal moments that are too large, or that the real one lacks, and can choose the wrong order."], "caution": "The crystal's structure or ground state is in some doubt; see the notes after the results.", "values": {"filled_shells": {"Yb 5d": {"electrons_per_atom": 0.9, "centre_eV": -6.26, "lower_mark_eV": -7.4, "upper_mark_eV": -4.5}, "Yb 4f": {"electrons_per_atom": 13.3, "centre_eV": -1.59, "lower_mark_eV": -2.1, "upper_mark_eV": -0.9}, "Hg 5d": {"electrons_per_atom": 10.0, "centre_eV": -6.46, "lower_mark_eV": -7.3, "upper_mark_eV": -4.7}, "F 2p": {"electrons_per_atom": 5.6, "centre_eV": -5.51, "lower_mark_eV": -7.1, "upper_mark_eV": -4.2}}, "states_at_the_fermi_level_per_eV_per_atom": 0.96, "mean_states_per_eV_per_atom_in_ranges_from_the_fermi_level": {"−1.5 to 0 eV": 0.45, "−0.3 to 0 eV": 0.37, "0 to 0.3 eV": 0.6, "0 to 1.5 eV": 0.22}, "shares_at_the_fermi_level_percent": {"Yb 4f": 79, "F 2p": 7, "Yb 5d": 1, "the rest": 14}, "states_at_the_fermi_level_per_eV_per_atom_of_its_element": {"Yb 5d": 0.065, "Yb 4f": 4.51, "Hg 5d": 0.004, "F 2p": 0.097}}, "structure": {"cell": {"a": 3.826, "c": 6.004}, "sites": [["Yb", "1a", 0, 0, 0], ["Hg", "1d", 0.5, 0.5, 0.5], ["F", "4i", 0, 0.5, 0.2122]], "relaxed_in": "r²SCAN", "starting_structure": "a calculated one from the Open Quantum Materials Database"}, "ground_state": {"method": "r²SCAN", "program": "our DFT code", "energy_above_hull_meV_per_atom": 185, "magnetic_order": "ferromagnetic", "kind_of_order_is_decided_in_this_method": false}, "notes_on_the_results": {"notes": ["Within 1.5 eV of the Fermi level the density of states, per eV and atom and averaged over about 0.1 eV, is highest (2.55) at −0.95 eV. It stays above half of that from −1.03 to −0.88 eV. Within 1.5 eV of the Fermi level it is lowest (0.000) at the upper end of that range.", "The remaining notes are on the crystal's structure and ground state.", "The magnetic order is undecided, since the lowest states are too close to rank with confidence.", "With an open 4f shell on Yb, the crystal may really have a gap: in our tests r²SCAN left none in NaYbS₂, to which HSE06 gave 2.2 eV."]}, "run_times": {"this_property": ["Our DFT code, r²SCAN single point with density of states (6 atoms, 486 k-points, 3,179-point k-mesh for the density of states, spin-polarised): 34 s on 16 vCPUs (Intel Xeon)."]}}